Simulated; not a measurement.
{"formula": "BaCO3", "space_group": "Pmmn", "property": "point defect", "of": {"defect": "La on Ba's site"}, "method": {"name": "r²SCAN supercell at one k-point, searched from several starting structures in PBEsol, corrected for its size, and set against HSE06's band edges", "program": "VASP 6.6.1, with our DFT code for the band edges and the permittivity, and pydefect 0.10.1 for the correction"}, "notes": ["Charges from +1 to −1 were calculated, in a supercell of 80 atoms whose images lie 10.8 Å apart. There, at one mean-value k-point, away from Γ, VASP relaxed twelve defect structures with PBEsol, and then, with r²SCAN, the best at each charge that the defect held. A relaxation stops, often at its first step in the second functional, once it is predicted to gain under 4 meV more in the first or 8 meV in the second, and that gain is counted. One that runs out of steps may have up to 50 meV left. The size correction (after Kumagai and Oba) uses a static permittivity of 10.7 to 15.8 by axis.", "This La has its usual valence at a charge of +1, so at −1 the last electrons may be trapped on the host's atoms beside it. Only the nearest neighbours are listed, so longer bonds may be left out.", "The remaining notes are on the crystal's structure and ground state.", "The gap in r²SCAN is typically 20 to 30% too narrow, by our tests."], "caution": "Some of these results are doubtful; see the notes after them.", "values": {"stable_charges": null, "transition_levels": null}, "structure": {"origin_choice": 2, "cell": {"a": 5.188, "b": 5.539, "c": 4.627}, "sites": [["Ba", "2a", 0.25, 0.25, 0.1226], ["C", "2b", 0.25, 0.75, 0.4952], ["O", "2b", 0.25, 0.75, 0.216], ["O", "4e", 0.25, 0.5486, 0.6342]], "relaxed_in": "r²SCAN", "starting_structure": "a calculated one from the Materials Cloud three-dimensional crystals database, as copied in the data set Massive Atomic Diversity"}, "ground_state": {"method": "r²SCAN", "program": "our DFT code", "energy_above_hull_meV_per_atom": 47, "magnetic_order": "none"}, "notes_on_the_results": {"notes": ["The band edges are HSE06's, by our DFT code, 6.5 eV apart. Aligned by the mean electrostatic potential, HSE06's valence-band top lies 0.89 eV below r²SCAN's, and its conduction-band bottom 0.40 eV above r²SCAN's, whose gap is 5.19 eV with the supercell's settings. Unless it is said below, a deep level stays put while those edges move, so its depth changes by that edge's shift.", "The defect's levels aren't settled, since at a charge of 0 and −1 a run didn't finish or didn't settle.", "The study goes on without counting those runs of the defect, so none of the numbers below is settled. As the Fermi level rises through the gap, the defect's charge goes from +1 to −1. (+1/−1) lies 4.78 eV above the valence-band top and 1.69 eV below the conduction-band bottom. It takes more than one electron at once (negative U), and there the charge 0 lies 0.10 eV higher. A missing state could only deepen the donor level.", "At a charge of +1, it has 12 O at 2.60 to 3.05 Å and 4 C at 3.04 to 3.18 Å, where Ba had 12 O at 2.80 to 3.04 Å and 4 C at 3.14 to 3.26 Å. At a charge of −1, it has 4 C at 2.29 to 3.25 Å and 8 O at 2.61 to 3.21 Å, where Ba had 12 O at 2.80 to 3.04 Å and 4 C at 3.14 to 3.26 Å (of which 4 O are now 3.08 to 3.67 Å away), and lies 0.5 Å off the site.", "Formation energy, not settled: 1.09 eV with the Fermi level in mid-gap (−2.14 eV at the valence-band top and 0.95 eV at the conduction-band bottom), under the conditions of growth that favour the defect most, with chemical potentials, counted from the elements at 0 K, of −5.97 eV for La and −4.55 eV for Ba, in equilibrium with elemental C, solid La₂(CO₃)₃ from our own calculations and solid La₂O₂(CO₃) from the Materials Project. Where the energy is below zero, the defect would form until it had moved the Fermi level.", "At a charge of −1 the defect can capture a hole from the valence-band top, which frees 4.68 eV. Its luminescence isn't settled, since its levels aren't, so these numbers are only for information. The atoms then move, by 3.6 amu^½ Å in mass-weighted distance, and give 1.58 eV to phonons, so the emission peaks at 3.10 eV. Of that relaxation, 0.42 eV is the correction for the cell's size, mostly for the ions' polarisation beyond it. The motion and its forces are only those within the cell. By the forces that set off that motion, the phonons' mean energy is 101 meV, and so the Huang–Rhys factor is 16. That makes the band 0.94 eV wide at half its height in the cold, and 0.96 eV at 300 K. The two states' parabolas cross 1.5 eV up, which is the classical barrier to capture without light. Any error in HSE06's gap passes into these energies. This capture is at the level (0/−1), 4.68 eV above the valence-band top and 1.79 eV below the conduction-band bottom. That isn't among the levels above, since the state at a charge of 0 misses being stable by 0.10 eV where it comes nearest. In that state, with one unpaired electron and 67% of the atoms' spin on one La and one C, it has 4 C at 2.52 to 3.26 Å and 11 O at 2.63 to 3.23 Å, where Ba had 12 O at 2.80 to 3.04 Å and 4 C at 3.14 to 3.26 Å (of which 1 O is now 3.53 Å away), and lies 0.4 Å off the site.", "At a charge of 0 and −1 at least one starting structure didn't settle, or rearranged the whole cell, and is left out. Where La has a partly filled d or f shell, its levels are less sure, since r²SCAN misplaces such a shell.", "The remaining notes are on the crystal's structure and ground state.", "The crystal lies 47 meV per atom above another structure of this formula, a measured one (COD 9013804) in space group Pnma."], "on_the_method": {"known_error": "Twenty donors' levels were 0.15 eV from measured ones on average, but the seven deeper than 0.1 eV were 0.4 off and the worst 1.4; formation energies were 0.5 eV off for Schottky and Frenkel pairs, nearly all in halides, and a like calculation of neutral oxygen vacancies was 0.8 eV off."}}, "run_times": {"this_property": ["Our DFT code, r²SCAN single point (10 atoms, 72 k-points): 6 s on 4 vCPUs (AMD EPYC).", "Our DFT code, HSE06 single point with band energies (10 atoms, 36 k-points, bands at 4 k-points): 25 s on 16 vCPUs (AMD EPYC).", "Our DFT code, r²SCAN single point with band energies (10 atoms, 192 k-points, bands at 4 k-points): 10 s on 4 vCPUs (AMD EPYC).", "Our DFT code, r²SCAN DFPT Γ-point phonons, permittivity and Born charges with their ground state (10 atoms, 72 k-points, further k-points of its own for the field's response): 20 s on 16 vCPUs (AMD EPYC).", "pydefect, finite-size charge corrections, 10 runs: 2 to 3 s each on 4 vCPUs (AMD EPYC), summing to 24 s.", "Its runs, timed or not, include those on the perfect crystal, and any on an element, but not those behind its hull of competing phases."]}}